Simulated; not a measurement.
{"formula": "Rb2AuBi", "space_group": "Cmcm", "property": "effective masses", "method": {"name": "r²SCAN+rVV10 without spin–orbit coupling or phonons, as the bare bands' conductivity masses, averaged over each edge's carriers at 300 K", "program": "The DFT code and BoltzTraP2 26.3.1", "known_error": "In our tests against HSE06 with spin–orbit coupling, r²SCAN's mean masses were 8% off for the electrons of 12 semiconductors and 13% off for the holes of nine, which were mostly too light."}, "notes": ["A carrier's mass is the harmonic mean over directions.", "The distance to the next band is the least at one k-point, among the states within 0.1 eV of the edge.", "Spin–orbit coupling on its heavy atoms can change the masses markedly.", "Coordinates of k are in the reciprocal axes of the conventional cell."], "caution": "Some of these results are doubtful; see the notes after them.", "values": {"electron_mass_mₑ": 0.27, "electron_masses_by_direction_mₑ": {"along b": 0.25, "along c": 0.25, "along a": 0.32}, "electron_density_of_states_mass_mₑ": 0.25, "effective_density_of_conduction_states_at_300_K_per_cm3": 3.2e+18, "conduction_bottom_at": "Γ", "distance_to_the_next_conduction_band_eV": 0.12, "hole_mass_mₑ": 2.0, "hole_masses_by_direction_mₑ": {"along b": 1.3, "along c": 2.5, "along a": 2.8}, "hole_density_of_states_mass_mₑ": 3.3, "effective_density_of_valence_states_at_300_K_per_cm3": 1.5e+20, "valence_top_at": "Γ", "distance_to_the_next_valence_band_eV": 0.39}, "structure": {"cell": {"a": 11.088, "b": 7.94, "c": 6.935}, "sites": [["Rb", "8g", 0.1674, 0.3164, 0.25], ["Au", "4a", 0, 0, 0], ["Bi", "4c", 0, 0.7327, 0.25]], "relaxed_in": "r²SCAN+rVV10", "starting_structure": "a calculated one, made by putting other elements into a structure from the Materials Project or the Crystallography Open Database and relaxing it with the learned potential PET-OMat"}, "ground_state": {"method": "r²SCAN+rVV10", "program": "dft", "energy_above_hull_meV_per_atom": 0, "magnetic_order": "none"}, "notes_on_the_results": {"notes": ["With spin–orbit coupling the valence top is at a point near k = (0, 0.42, 0.4), so the holes' masses may differ from these.", "The remaining notes are on the crystal's structure and ground state.", "Spin–orbit coupling narrows the gap in r²SCAN+rVV10 little, if at all. In our tests on such compounds of Pb, Bi or Po, that gap was typically 20 to 30% narrower than HSE06's, which may itself be too wide."]}, "run_times": {"this_property": ["r²SCAN+rVV10 single point with band energies, 2 runs (8 atoms, 36 k-points): 7 s (bands at 1 k-point) and 15 s (bands at 39 k-points) on 4 vCPUs.", "r²SCAN+rVV10 single point with band energies, 5 runs (8 atoms, 36 k-points): from 10 s (bands at 229 k-points) to 14 s (bands at 320 k-points) on 16 vCPUs, summing to 57 s.", "BoltzTraP2, band interpolation and Boltzmann transport (8 atoms, 7 bands, 655 irreducible k-points): 20 s on 4 vCPUs (AMD EPYC).", "Together these used 18 vCPU-minutes."]}}